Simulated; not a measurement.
{"formula": "Cu3AgAu4", "space_group": "Pmma", "property": "optical response and colour of a metal", "method": {"name": "r²SCAN", "program": "dft", "known_error": "In our tests on 21 metals, its reflectance near 633 nm missed the measured one by 4 percentage points in the median, but by 19 to 28 in copper, TiN and AuAl₂, and in an earlier test by 38 in VN."}, "notes": ["The spectrum is that of independent particles, without local fields or spin–orbit coupling. The free electrons' damping isn't calculated, but taken as 0.1 eV. The transitions between bands are smeared by 0.1 eV, and their lifetimes, which would smooth peaks and dips, are left out.", "A reflectance is a flat surface's at normal incidence, and the colour is that of its mirror reflection in daylight. They and ε are means over polarisations. The film is free-standing and has that mean ε, and the sunlight is AM1.5G. The sphere is far smaller than the wavelength, and a value for a range is a mean over photon energy.", "r²SCAN puts the filled d bands of Cu and Au too high, so any transitions from them begin too low, in a true metal by some tenths of an eV.", "The lowest plasmon is taken as the first energy at which ε₁ rises through zero with an ε₂ under 2, or under 5 if that zero is sharp."], "structure": {"cell": {"a": 9.146, "b": 5.708, "c": 4.696}, "sites": [["Cu", "2a", 0, 0, 0], ["Cu", "2e", 0.25, 0, 0.3696], ["Cu", "2f", 0.25, 0.5, 0.3803], ["Ag", "2b", 0, 0.5, 0], ["Au", "4h", 0, 0.2426, 0.5], ["Au", "4k", 0.25, 0.243, 0.8793]], "relaxed_in": "r²SCAN", "starting_structure": "a calculated one from the Alexandria database"}, "values": {"unscreened_plasma_energy_of_free_electrons_eV": 7.77, "least_unscreened_plasma_energy_over_polarisations_eV": 7.65, "polarisation_of_plasmon_and_onset": "none, as they are those of the mean ε", "lowest_plasmon_eV": null, "interband_onset_eV": null, "reflectance_percent": {"450 nm": 54, "550 nm": 66, "633 nm": 71, "650 nm": 72}, "permittivity_at_633_nm": {"ε1": -11, "ε2": 9.2}, "interband_ε2": {"0.5 eV": 75, "0.75 eV": 27, "1 eV": 15, "1.25 eV": 7.3, "1.5 eV": 4.4, "2 eV": 8.6, "3 eV": 7.5, "5 eV": 4.3}, "plasmonic_quality_−ε1/ε2_at_633_nm": 1.2, "colour_CIELAB": {"L*": 85, "a*": 0, "b*": 10, "C*": 10}, "sunlight_absorbed_by_an_opaque_piece_percent": 22, "daylight_through_a_10_nm_film_percent": 39, "width_of_hyperbolic_range_eV": 0.0, "absorption_of_a_small_sphere_in_water_um2_per_um3": {"400 to 700 nm": 28, "700 to 1350 nm": 1.8}, "mean_interband_ε2_from_800_to_2500_nm": 20}, "ground_state": {"method": "r²SCAN", "program": "dft", "energy_above_hull_meV_per_atom": 39, "magnetic_order": "none"}, "notes_on_the_results": {"notes": ["The free electrons' plasma energy is 7.77 eV (7.6 along a, 7.9 along b and 7.7 along c). The mean ε₁ first rises through zero at 6.13 eV, but with an ε₂ of 4.0 that is too damped to count as a plasmon. With such a loss a zero counts only if its width is under a fifth of its energy, and this one's width is more than that energy. The mean ε has no plasmon up to 22 eV.", "Up to 8 eV, the mean ε₂ of the transitions between bands has a local peak of 8.6 at 2.1 eV. It is already over 1 at 0.3 eV, the lowest energy that is looked at, so no onset is given.", "At 633 nm, depending on the polarisation, it reflects 71% along a, 74% along b and 67% along c, a contrast of 7 points.", "The absorption of a small sphere of it in water has no strong, clear peak between 0.5 and 5 eV, but rises to 89 μm² per μm³ by 5 eV. The sphere's plasmon needs ε₁ near −3.5 and a small ε₂.", "From 5.59 eV to 6.23 eV, ε₁ is negative for one polarisation and positive for another. But to count as hyperbolic it has to be larger in size than ε₂ in both, and no such range is 0.05 eV wide. Within that stretch it comes nearest at 5.85 eV, where ε is −0.11 + 4.0i along a, −0.16 + 4.0i along b and 0.16 + 4.2i along c."]}, "run_times": {"this_property": ["r²SCAN single point with independent-particle optics (16 atoms, 252 k-points, 126-point k-mesh for the optics, 231 bands, k·p interpolation between the k-points): 4.5 min on 4 vCPUs (Intel Xeon)."]}}